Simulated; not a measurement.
{"formula": "CaAlSiN3", "space_group": "Cc", "property": "an insulator's quasiparticle gap, as photoemission measures it", "method": {"name": "G₀W₀, starting from the crystal as relaxed in r²SCAN", "program": "dft", "settings": {"start": "r²SCAN"}, "as_run": ["G₀W₀ from r²SCAN, by the DFT code, on the structure that r²SCAN relaxed in the DFT code, with the screening's full dependence on frequency and without spin–orbit coupling or phonons."], "by_quantity": ["band gap, least direct gap: G₀W₀ from r²SCAN"], "in_general": "One step of many-body perturbation theory corrects a starting functional's band edges for screened exchange and correlation. Excitons, phonons and spin–orbit coupling, which usually lower absorption edges, are left out. Started from r²SCAN it averaged 0.1 eV above 24 simple solids' measured gaps, and started from HSE06 0.3, scattering by 0.2. From r²SCAN, shallow filled d levels left gaps too narrow, by 1.4 eV in CuCl and 0.5 in ZnO, probably partly because our basis is incomplete. The DFT code calculates the quasiparticle levels. Our own scripts extrapolate them in plane waves and k-points, interpolate the corrections onto the crystal's denser bands, and for heavy atoms may estimate spin–orbit coupling from its effect in r²SCAN.", "caveats": ["Those differ slightly, which adds to the error of any difference between the runs, and can by itself fail a check.", "Al and Si are usually mixed on one site. Here they are ordered, in Cc."]}, "notes": ["G₀W₀ from r²SCAN, by the DFT code, on the structure that r²SCAN relaxed in the DFT code, with the screening's full dependence on frequency and without spin–orbit coupling or phonons."], "caution": "Some of these results are doubtful; see the notes after them.", "values": {"band_gap_by_G₀W₀_from_r²SCAN_in_eV": 5.63, "least_direct_gap_by_G₀W₀_from_r²SCAN_in_eV": 5.66, "excess_of_the_least_direct_gap_over_the_band_gap_by_G₀W₀_from_r²SCAN_in_eV": 0.04}, "structure": {"cell": {"a": 9.85, "b": 5.648, "c": 5.041, "beta": 90.12}, "sites": [["Ca", "4a", 0, 0.1874, 0], ["Al", "4a", 0.1765, 0.3407, 0.4675], ["Si", "4a", 0.3278, 0.1569, 0.9725], ["N", "4a", -0.0051, 0.2535, 0.5072], ["N", "4a", 0.2164, 0.3604, 0.1046], ["N", "4a", 0.2921, 0.1157, 0.6307]], "relaxed_in": "r²SCAN", "starting_structure": "a guess, made by putting its elements into the structure of NaSi2N3 from the Materials Project"}, "notes_on_the_results": {"notes": ["Band gap by G₀W₀: 5.63 eV, indirect, from a point near k = (0, 0, 0.17) to Γ. At their nearest, the two edges' k-points lie 0.21 Å⁻¹ apart. The least direct gap is 5.66 eV, at Γ. Here k is in the reciprocal axes of the conventional cell.", "In r²SCAN, G₀W₀'s two edge states lie 3.82 eV apart. With bare exact exchange in place of r²SCAN's exchange and correlation they would lie 12.6 eV apart, so screening takes back 7.0 eV. The quasiparticles' weights Z are 0.79 at the top and 0.83 at the bottom.", "Convergence: 48 k-points, with the screening and the empty bands cut off at 100 eV, give an unconverged 5.30 eV. Extrapolating the mesh, from 32 and 48 points, changes that by 0.00 eV. Extrapolating the basis, by runs with harder PAW files and cutoffs of up to 260 eV on a coarser mesh, and by a remainder that is fitted to higher cutoffs in small cells, changes it by +0.33 eV. An edge lies between the mesh's points, where the correction is interpolated. The numerical error is about ±0.07 eV, mostly from the basis."], "on_the_method": {"caveats": ["An edge lies between the mesh's points, where the correction is interpolated. The numerical error is about ±0.07 eV, mostly from the basis."], "uncertainty_of_the_calculation": {"band gap": "0.07 eV"}}}, "run_times": {"this_calculation": ["G₀W₀@r²SCAN quasiparticle energies with their ground state, 3 runs (12 atoms, 350 bands, 100 eV screening cutoff): from 11 s (6 k-points) to 62 s (48 k-points) on 4 vCPUs (AMD EPYC), summing to 1.7 min.", "G₀W₀@r²SCAN quasiparticle energies with their ground state, 2 runs (12 atoms, 6 k-points): 68 s (383 bands, 105 eV screening cutoff) and 2.4 min (715 bands, 165 eV screening cutoff) on 4 vCPUs (AMD EPYC).", "G₀W₀@r²SCAN quasiparticle energies with their ground state (12 atoms, 6 k-points, 1,375 bands, 260 eV screening cutoff): 4.0 min on 16 vCPUs (AMD EPYC).", "r²SCAN single point with band energies (12 atoms, 72 k-points, bands at 19 k-points): 7 s on 4 vCPUs (AMD EPYC).", "Together these used 86 vCPU-minutes."]}}